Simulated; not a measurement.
{"material": "amorphous SiO₂/largely crystalline HfO₂ with an oxide layer of 50% In and 50% U", "family": "dipole layers between amorphous silica and largely crystalline hafnia", "design": {"dopant": "U", "codopant": "In", "share": 50}, "added_cations_1e14_per_cm2": {"In": 3.63, "U": 3.63}, "method": "Learned potentials made this structure. NEP89 quenched the two films, and PET-MAD relaxed them, and then, with every mass set to 25 u, melted the middle of the stack at 5000 K, held it at 3200 K for 4.5 ps, cooled it to 1400 K in 9 ps and then to 100 K, and relaxed it. r²SCAN at 500 eV (PAW, Γ point, dipole correction) then relaxed it for up to 12 steps, towards 0.12 eV/Å. Atoms tagged 0 stayed where the potentials put them, and those tagged 2 moved as one body. The undoped stacks' and crystalline oxides' values were calculated beforehand in the DFT code, with the same PAW files. A threshold shift is the vacuum step of a blank, which is the same stack with a layer of HfO₂, less this stack's.", "check_against_measurements": "This method missed its check: for six elements, differences between mean shifts were 0.32 V off, where 0.25 was allowed and predicting no change gives 0.44. That supports a large change's direction, and not its size. The other quantities are unchecked. No measured shift was compared for In. No measured shift was compared for U.", "limits": "There is no silicon channel, gate metal or fixed charge, and the layer was put at the interface by hand. The potentials have no explicit long-range electrostatics. PET-MAD's energies favour large dipoles more than r²SCAN's do, so it probably exaggerates differences between layers. The slab's free faces can set its gap. The melt's height is fixed by an assumed volume for each oxide, which the added thickness mostly repeats.", "note": "This is one small glass. Its step scatters from glass to glass by 0.6 to 1.2 V, depending on the layer, so only the mean of many is a prediction. A state's shares are as the DFT code divides it among the atoms, and another division would give other shares.", "zero_of_the_shifts": "The blank only adds HfO₂ to HfO₂, which should shift nothing, yet its vacuum step lies 0.26 ± 0.05 V from that of the stack with no layer, for an unknown cause. So the zero of these shifts is unsure by about that much, and those from the blank were mostly more negative than the measured ones. This layer's mean shift is negative from the blank and positive from the stack with no layer, so the calculation doesn't show which way it moves a threshold.", "threshold_shift_of_all_cells_V": {"mean": -0.14, "standard_error": 0.062, "cells": 125, "mean_from_the_stack_with_no_layer": 0.115}, "r2SCAN": {"vacuum_step_hafnia_less_silica_eV": -1.995, "slab_gap_eV": 1.513, "highest_filled_state_shares": {"O": 0.94, "Si": 0.03, "Hf": 0.0, "U": 0.02, "In": 0.01}, "lowest_empty_state_shares": {"O": 0.11, "Si": 0.0, "Hf": 0.0, "U": 0.88, "In": 0.0}, "threshold_shift_V": 0.7, "largest_force_left_eV_per_angstrom": 0.078, "dopants": {"In": {"effective_coordination_number": 4.64, "oxygen_bond_angstrom": 2.114, "share_of_its_oxygens_on_Si": 0.47, "share_of_its_oxygens_on_Hf": 0.53}, "U": {"effective_coordination_number": 3.7, "oxygen_bond_angstrom": 1.965, "share_of_its_oxygens_on_Si": 0.28, "share_of_its_oxygens_on_Hf": 0.56}}, "Si_O_Si_bridges": 42, "oxygens_on_one_Si": 12, "O_O_bonds": 0}, "structure_from_the_learned_potentials": {"cell_angstrom": [10.5, 10.5, 30.0], "elements": "O O Si O O O O Si O O O Si O O O Si O Si Si O O O O O O O Si O Si Si O O O Si O O Si O Si O Si O O O O Si O O Si O Si O O O O Si O O Si O O Si Si O O Si Si O Si Si O O O O Hf O O O O O O O O O Hf Hf O Hf Hf O O Hf O Hf O O O Hf O Hf Hf O O O O O O Hf Hf O O O Hf Hf O O Hf O Hf O O Hf O O O Hf O O O O Hf Hf O Hf O O O Hf O O O O Hf Hf O O U O O O O O U In O O O In In U O O U In O O O O O O", "tags": "10001001100001100100101100100110101011111001100111110011100001001111001122121112221222121112211211212121222122111212121122221221111222112111212111111111111111111111111111", "positions_angstrom": [[7.505, 7.272, 10.552], [10.329, 9.98, 5.605], [3.38, 1.358, 6.308], [6.757, 5.049, 8.502], [0.692, 9.644, 10.157], [6.169, 8.656, 5.805], [4.841, 9.188, 7.987], [4.77, 9.761, 9.486], [5.164, 2.203, 13.888], [3.032, 5.545, 5.38], [8.821, 7.913, 5.681], [7.364, 7.682, 6.348], [7.902, 3.769, 6.533], [9.702, 6.868, 9.518], [3.259, 1.769, 10.476], [0.332, 0.782, 6.424], [10.494, 8.426, 7.713], [4.284, 2.031, 9.265], [10.331, 9.633, 8.803], [9.469, 2.91, 8.529], [8.749, 1.569, 10.77], [4.723, 3.605, 9.129], [5.114, 6.226, 10.14], [5.341, 0.803, 9.525], [10.488, 4.592, 6.825], [1.016, 7.548, 5.414], [9.658, 2.78, 10.132], [3.54, 8.05, 6.042], [9.413, 3.357, 6.969], [2.997, 9.442, 13.52], [1.815, 7.334, 10.147], [0.295, 0.471, 8.027], [1.676, 1.438, 12.623], [10.304, 8.426, 6.083], [6.086, 9.389, 17.378], [1.853, 0.997, 5.988], [2.037, 2.348, 11.317], [3.678, 8.167, 14.237], [5.593, 0.698, 13.542], [0.405, 5.989, 11.792], [9.094, 4.127, 12.653], [9.912, 2.078, 6.101], [6.963, 6.157, 6.045], [6.124, 4.11, 11.206], [0.937, 4.952, 9.354], [3.625, 4.202, 6.146], [1.872, 6.428, 7.545], [8.701, 5.51, 13.355], [8.38, 7.806, 9.324], [3.218, 9.605, 9.878], [5.722, 4.745, 9.77], [2.716, 3.728, 11.854], [3.558, 1.579, 7.915], [3.666, 2.724, 5.457], [6.77, 0.688, 12.38], [5.957, 7.358, 10.997], [6.22, 10.198, 14.693], [4.324, 0.111, 5.841], [2.386, 6.914, 6.062], [5.187, 4.408, 6.514], [7.48, 7.823, 7.948], [2.015, 8.862, 10.622], [4.714, 9.126, 6.386], [2.556, 3.998, 7.37], [5.55, 8.861, 10.551], [0.544, 6.294, 10.236], [8.188, 1.449, 12.292], [4.238, 10.393, 13.052], [6.7, 4.818, 6.891], [1.29, 4.928, 7.781], [5.828, 7.115, 12.565], [8.825, 9.386, 9.365], [6.377, 5.795, 24.556], [1.127, 8.549, 22.795], [1.453, 9.556, 16.701], [1.119, 5.821, 22.604], [0.883, 5.82, 18.562], [9.232, 4.085, 11.01], [10.378, 0.488, 15.98], [4.631, 8.551, 22.783], [4.63, 0.576, 22.598], [6.378, 0.545, 24.551], [9.559, 8.313, 13.388], [2.875, 5.796, 24.55], [9.88, 9.669, 23.093], [8.126, 1.832, 24.188], [3.902, 5.069, 19.721], [8.126, 7.081, 24.185], [1.101, 8.548, 20.505], [1.777, 3.122, 18.751], [1.25, 6.391, 14.582], [4.627, 1.834, 24.182], [4.626, 3.3, 22.793], [4.573, 0.226, 20.575], [2.551, 7.189, 20.398], [9.877, 8.234, 24.62], [3.023, 5.075, 16.88], [9.896, 7.118, 17.967], [6.375, 8.236, 24.607], [2.813, 2.56, 17.206], [4.627, 7.086, 24.177], [9.391, 0.773, 13.244], [6.375, 2.986, 24.617], [0.781, 8.753, 18.581], [1.123, 3.297, 22.792], [9.874, 5.792, 24.556], [8.133, 8.546, 22.795], [8.154, 8.979, 20.104], [9.872, 4.416, 23.085], [9.874, 2.984, 24.613], [4.71, 2.906, 17.567], [9.74, 4.367, 20.883], [8.125, 5.662, 20.463], [2.874, 4.417, 23.085], [9.878, 9.632, 21.0], [2.88, 8.236, 24.606], [6.161, 7.199, 17.488], [9.88, 0.544, 24.564], [3.18, 6.41, 15.339], [9.682, 3.095, 17.532], [2.874, 2.985, 24.612], [2.88, 9.668, 23.081], [8.133, 0.57, 22.607], [4.628, 5.821, 22.6], [3.634, 5.11, 13.87], [1.125, 1.832, 24.184], [2.882, 0.544, 24.549], [8.033, 7.92, 18.173], [5.168, 6.816, 15.837], [6.323, 9.831, 20.863], [5.304, 3.717, 19.315], [6.377, 4.417, 23.087], [8.124, 3.293, 22.793], [1.124, 7.083, 24.184], [7.562, 7.989, 15.566], [7.522, 4.259, 15.533], [8.124, 5.82, 22.603], [2.844, 6.347, 18.428], [6.451, 4.571, 20.924], [7.614, 1.402, 16.369], [1.122, 0.574, 22.603], [2.512, 0.575, 17.401], [6.384, 9.669, 23.082], [0.047, 4.032, 19.034], [8.029, 2.924, 12.974], [2.82, 9.786, 20.899], [7.799, 10.018, 16.673], [6.85, 7.284, 20.484], [8.846, 5.299, 18.597], [8.357, 10.344, 18.619], [1.841, 2.488, 15.359], [0.716, 2.447, 10.422], [7.662, 3.587, 17.176], [4.786, 3.838, 12.73], [6.278, 5.265, 18.105], [4.609, 7.498, 18.707], [1.953, 10.033, 14.659], [1.613, 4.99, 13.068], [5.847, 8.145, 14.282], [0.506, 1.439, 14.333], [0.007, 3.556, 13.368], [10.157, 8.422, 16.343], [9.548, 7.038, 14.633], [4.772, 6.804, 20.71], [7.279, 2.876, 18.874], [4.59, 2.04, 20.147], [2.498, 7.764, 16.85], [9.594, 7.318, 20.145], [9.532, 5.954, 16.205], [2.164, 8.979, 12.225]]}, "structure_after_r2SCAN": {"cell_angstrom": [10.5, 10.5, 30.0], "elements": "O O Si O O O O Si O O O Si O O O Si O Si Si O O O O O O O Si O Si Si O O O Si O O Si O Si O Si O O O O Si O O Si O Si O O O O Si O O Si O O Si Si O O Si Si O Si Si O O O O Hf O O O O O O O O O Hf Hf O Hf Hf O O Hf O Hf O O O Hf O Hf Hf O O O O O O Hf Hf O O O Hf Hf O O Hf O Hf O O Hf O O O Hf O O O O Hf Hf O Hf O O O Hf O O O O Hf Hf O O U O O O O O U In O O O In In U O O U In O O O O O O", "tags": "10001001100001100100101100100110101011111001100111110011100001001111001122121112221222121112211211212121222122111212121122221221111222112111212111111111111111111111111111", "positions_angstrom": [[7.478, 7.296, 10.544], [10.329, 9.98, 5.605], [3.38, 1.358, 6.308], [6.757, 5.049, 8.502], [0.67, 9.658, 10.167], [6.169, 8.656, 5.805], [4.841, 9.188, 7.987], [4.753, 9.778, 9.475], [5.132, 2.342, 13.886], [3.032, 5.545, 5.38], [8.821, 7.913, 5.681], [7.364, 7.682, 6.348], [7.902, 3.769, 6.533], [9.688, 6.882, 9.51], [3.25, 1.804, 10.47], [0.332, 0.782, 6.424], [10.494, 8.426, 7.713], [4.283, 2.037, 9.259], [10.331, 9.633, 8.803], [9.469, 2.91, 8.529], [8.739, 1.639, 10.785], [4.723, 3.605, 9.129], [5.08, 6.25, 10.084], [5.336, 0.814, 9.53], [10.488, 4.592, 6.825], [1.016, 7.548, 5.414], [9.648, 2.834, 10.126], [3.54, 8.05, 6.042], [9.413, 3.357, 6.969], [2.959, 9.583, 13.481], [1.815, 7.359, 10.15], [0.295, 0.471, 8.027], [1.647, 1.521, 12.599], [10.304, 8.426, 6.083], [6.02, 9.534, 17.243], [1.853, 0.997, 5.988], [2.045, 2.433, 11.284], [3.667, 8.334, 14.221], [5.537, 0.841, 13.504], [0.368, 6.032, 11.773], [9.053, 4.25, 12.605], [9.912, 2.078, 6.101], [6.963, 6.157, 6.045], [6.128, 4.177, 11.193], [0.936, 4.974, 9.355], [3.625, 4.202, 6.146], [1.872, 6.428, 7.545], [8.658, 5.638, 13.3], [8.369, 7.823, 9.321], [3.196, 9.643, 9.853], [5.706, 4.767, 9.744], [2.719, 3.8, 11.843], [3.558, 1.579, 7.915], [3.666, 2.724, 5.457], [6.714, 0.829, 12.35], [5.922, 7.368, 10.956], [6.168, 10.306, 14.627], [4.324, 0.111, 5.841], [2.386, 6.914, 6.062], [5.187, 4.408, 6.514], [7.48, 7.823, 7.948], [2.006, 8.893, 10.607], [4.714, 9.126, 6.386], [2.556, 3.998, 7.37], [5.511, 8.881, 10.563], [0.538, 6.325, 10.214], [8.139, 1.576, 12.291], [4.171, 10.563, 13.015], [6.7, 4.818, 6.891], [1.29, 4.928, 7.781], [5.752, 7.104, 12.527], [8.819, 9.4, 9.361], [6.246, 6.036, 24.45], [0.995, 8.79, 22.689], [1.418, 9.719, 16.668], [0.987, 6.062, 22.498], [0.776, 5.997, 18.486], [9.211, 4.157, 10.97], [10.363, 0.714, 15.93], [4.499, 8.792, 22.677], [4.498, 0.817, 22.492], [6.246, 0.786, 24.445], [9.519, 8.47, 13.294], [2.743, 6.037, 24.444], [9.748, 9.91, 22.987], [7.994, 2.073, 24.082], [3.79, 5.263, 19.664], [7.994, 7.322, 24.079], [0.972, 8.745, 20.43], [1.69, 3.326, 18.641], [1.228, 6.557, 14.488], [4.495, 2.074, 24.076], [4.494, 3.54, 22.687], [4.431, 0.428, 20.478], [2.436, 7.4, 20.296], [9.745, 8.474, 24.514], [2.942, 5.238, 16.82], [9.812, 7.3, 17.866], [6.243, 8.477, 24.501], [2.77, 2.757, 17.13], [4.495, 7.327, 24.071], [9.304, 0.906, 13.292], [6.243, 3.227, 24.511], [0.685, 8.94, 18.494], [0.991, 3.538, 22.686], [9.742, 6.033, 24.45], [8.001, 8.787, 22.689], [8.026, 9.203, 19.995], [9.74, 4.656, 22.979], [9.742, 3.225, 24.507], [4.663, 3.112, 17.486], [9.626, 4.588, 20.79], [8.025, 5.868, 20.347], [2.742, 4.658, 22.979], [9.745, 9.844, 20.886], [2.749, 8.476, 24.5], [6.079, 7.348, 17.432], [9.749, 0.784, 24.458], [3.142, 6.559, 15.278], [9.547, 3.238, 17.492], [2.743, 3.226, 24.506], [2.748, 9.909, 22.976], [8.001, 0.811, 22.501], [4.496, 6.062, 22.494], [3.606, 5.237, 13.848], [0.994, 2.073, 24.078], [2.75, 0.785, 24.443], [7.954, 8.103, 18.056], [5.141, 6.937, 15.767], [6.195, 10.05, 20.744], [5.192, 3.916, 19.275], [6.245, 4.658, 22.981], [7.992, 3.533, 22.687], [0.992, 7.324, 24.078], [7.534, 8.137, 15.462], [7.428, 4.4, 15.477], [7.993, 6.061, 22.498], [2.73, 6.515, 18.364], [6.332, 4.799, 20.834], [7.501, 1.522, 16.26], [0.991, 0.815, 22.498], [2.472, 0.76, 17.334], [6.252, 9.909, 22.976], [-0.056, 4.205, 18.956], [7.976, 3.061, 12.94], [2.679, 10.0, 20.8], [7.724, 10.141, 16.524], [6.735, 7.494, 20.335], [8.757, 5.477, 18.487], [8.214, 10.528, 18.478], [1.815, 2.685, 15.276], [0.708, 2.514, 10.421], [7.54, 3.711, 17.109], [4.798, 3.991, 12.72], [6.201, 5.424, 18.055], [4.504, 7.667, 18.595], [1.898, 10.176, 14.613], [1.603, 5.07, 13.04], [5.82, 8.237, 14.183], [0.488, 1.582, 14.278], [-0.047, 3.661, 13.356], [10.079, 8.636, 16.237], [9.54, 7.191, 14.532], [4.666, 7.026, 20.611], [7.149, 3.044, 18.819], [4.433, 2.235, 20.044], [2.422, 7.926, 16.778], [9.468, 7.52, 20.039], [9.521, 6.128, 16.116], [2.151, 9.047, 12.208]]}, "run_times": ["melt and quench of 2 cells with the learned potential PET-MAD, 64 runs (170 atoms): 2,720 to 5,560 s each on 4 vCPUs (AMD EPYC, Intel Xeon).", "r²SCAN relaxation, 128 runs (170 atoms): 458 to 3,159 s each on 16 vCPUs (AMD EPYC, Intel Xeon).", "HSE06 single point, 4 runs (170 atoms): 828 to 1,350 s each on 16 vCPUs (AMD EPYC, Intel Xeon)."]}